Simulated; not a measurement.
{"formula": "La2CoSi", "space_group": "P2_1/m", "property": "magnetic ground state among collinear orders", "method": {"name": "r²SCAN", "program": "dft", "known_error": "On metals of V to Ni other than oxides and halides in our tests, it told rightly whether a magnet has a net moment or is an antiferromagnet in 82 of 96, made strong magnets' net moments 14% too large on average, and gave moments to 13 of 22 that have no magnetic order. Its competing phases and elements may have used any of our builds. Put on one zero, their energies agreed within 0.13 meV per atom in nine of ten, but about one magnetic run in fifty ended in another state."}, "notes": ["The moments are spins alone, and a site's is that within a sphere whose radius is about 0.4 of its atom's shortest bond.", "A label such as La2 counts that element's sites, in the structure's order.", "r²SCAN puts the magnetic metals Cr, Fe and Co too low in energy beside many of their compounds, so one that has been made can seem unstable, most of all where that element is among its competing phases.", "Plain r²SCAN's moments in the antiferromagnetic metals that we tested were about right where the measured ones are large, but 1 to 2 μB too high where those are about 2 μB or less. Plain r²SCAN also gives moments, small or large, to many metals that have no magnetic order."], "caution": "Some of these results are doubtful; see the notes after them.", "values": {"magnetic_order": "antiferromagnetic", "kind_of_order_is_decided_in_this_method": true, "net_moment_μB_per_formula_unit": 0.0, "site_moments_μB": {"La2": [0.11, -0.11], "Co": [0.65, -0.65]}, "list_of_orders": [{"order": "the ground state's order (spins opposed in none of the Co–Co pairs at 4.57 Å, all at 4.72 Å and none at 6.04 Å)", "energy_meV_per_magnetic_atom": -4.2}, {"order": "parallel spins on Co", "energy_meV_per_magnetic_atom": 0}, {"order": "spins opposed in all of the Co–Co pairs at 4.57 Å, all at 4.72 Å and all at 6.04 Å", "energy_meV_per_magnetic_atom": 0.7}, {"order": "spins opposed in all of the Co–Co pairs at 4.57 Å, none at 4.72 Å and all at 6.04 Å", "energy_meV_per_magnetic_atom": 0.9}]}, "structure": {"cell": {"a": 6.054, "b": 4.329, "c": 8.206, "beta": 109.89}, "sites": [["La", "2e", 0.2281, 0.25, 0.4181], ["La", "2e", 0.2311, 0.25, 0.9568], ["Co", "2e", 0.4942, 0.25, 0.7531], ["Si", "2e", 0.6578, 0.25, 0.2883]], "relaxed_in": "r²SCAN", "starting_structure": "a calculated one from the Alexandria database"}, "ground_state": {"method": "r²SCAN", "program": "dft", "energy_above_hull_meV_per_atom": 89}, "notes_on_the_results": {"notes": ["By their coarse meshes of k-points, the list's energies can be several meV off.", "Another structure of this formula, one from Alexandria in space group R3m, lies 32 meV per atom below the crystal.", "Spins are parallel out to 4.57 Å, and opposed in all of the Co–Co pairs at 4.71 Å and in none at 6.05 Å. The spins form (001) layers 3.9 Å apart, two up and two down.", "This is the lowest state found from 12 collinear starts. The list's distances and energies, per Co, are from rougher runs with fewer k-points, on the structure relaxed from parallel spins. With the two compared states relaxed and with the full k-points, this state lies 4.3 meV per Co below the state whose large Co spins are parallel. The list leaves out further states, from +3.3 up."]}}